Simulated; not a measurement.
{"formula": "Hf2Ni3Sn2", "space_group": "R3m", "property": "electric field gradients and quadrupole couplings", "method": {"name": "r²SCAN", "program": "our DFT code", "known_error": "In our tests on 74 crystals, 83 quadrupole couplings of various elements lay typically 10% from the measured ones, and within 25% four times in five, though small ones can be far off."}, "notes": ["The gradients are for atoms at rest. Vzz is the tensor's principal value of largest size. A coupling is the size of eQVzz/h, for the isotope's tabulated quadrupole moment Q (Stone, IAEA, INDC(NDS)-0833, 2021). A site's number counts its element's sites in the structure's order.", "Spin–orbit coupling is left out, which can move the gradients at and beside Hf and Sn. In our tests it moved some heavy elements' by next to nothing, and Bi's in Bi₂Se₃ by over half."], "caution": "Some of these results are doubtful; see the notes after them.", "structure": {"cell": {"a": 4.349, "c": 21.405}, "sites": [["Hf", "3a", 0, 0, 0], ["Hf", "3a", 0, 0, 0.4946], ["Ni", "3a", 0, 0, 0.1217], ["Ni", "3a", 0, 0, 0.6227], ["Ni", "3a", 0, 0, 0.8763], ["Sn", "3a", 0, 0, 0.2491], ["Sn", "3a", 0, 0, 0.7461]], "relaxed_in": "r²SCAN", "starting_structure": "a guess, made by putting other elements into a known structure and scaling its cell"}, "values": {"sites": {"Hf1": {"Vzz_1e21_V_per_m2": -17.3, "asymmetry": 0.0, "Vzz_axis": "along c (towards a neighbouring Ni)", "isotope": "177Hf", "quadrupole_coupling_size_MHz": 1406, "highest_NQR_line_MHz": 301}, "Hf2": {"Vzz_1e21_V_per_m2": 13.5, "asymmetry": 0.0, "Vzz_axis": "along c (towards a neighbouring Ni)", "isotope": "177Hf", "quadrupole_coupling_size_MHz": 1103, "highest_NQR_line_MHz": 236}, "Ni1": {"Vzz_1e21_V_per_m2": -0.05, "asymmetry": 0.0, "isotope": "61Ni", "quadrupole_coupling_size_MHz": 0.201, "highest_NQR_line_MHz": 0.101}, "Ni2": {"Vzz_1e21_V_per_m2": 0.48, "asymmetry": 0.0, "isotope": "61Ni", "quadrupole_coupling_size_MHz": 1.87, "highest_NQR_line_MHz": 0.933}, "Ni3": {"Vzz_1e21_V_per_m2": 0.47, "asymmetry": 0.0, "isotope": "61Ni", "quadrupole_coupling_size_MHz": 1.84, "highest_NQR_line_MHz": 0.918}, "Sn1": {"Vzz_1e21_V_per_m2": 0.48, "asymmetry": 0.0}, "Sn2": {"Vzz_1e21_V_per_m2": 2.93, "asymmetry": 0.0}}}, "ground_state": {"method": "r²SCAN", "program": "our DFT code", "energy_above_hull_meV_per_atom": 83, "magnetic_order": "none"}, "notes_on_the_results": {"notes": ["The gradient at Ni1, Ni2 and Ni3 is less sure than the known error says. In our repeats of gradients over 0.3 × 10²¹ V/m² that passed our other checks, our DFT code's and VASP's sizes differed by over a quarter at 17 of 48 sites of Ni and 12 of 44 of Ir, against 4% of all others.", "At Ni1, Ni2, Ni3, Sn1 and Sn2, a coarser mesh of k-points may change the gradient by up to a quarter, or by 0.04 × 10²¹ V/m² where it is small."]}, "run_times": {"this_property": ["Our DFT code, r²SCAN single point with electric field gradients (7 atoms, 4,000 k-points): 35 s on 16 vCPUs (AMD EPYC).", "Our DFT code, r²SCAN single point with electric field gradients (7 atoms, 1,728 k-points): 71 s on 4 vCPUs (AMD EPYC).", "Together these used 14 vCPU-minutes."]}}